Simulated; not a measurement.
{"formula": "CsCrBr3", "space_group": "C2/c", "property": "altermagnetism and spin splitting", "method": {"name": "r²SCAN+U+rVV10 (U = 1 eV on Cr)", "program": "dft", "known_error": "Its classing of a given order agreed with a second analysis for all 137 antiferromagnets in our tests, and r²SCAN overstated the largest splitting by 40% in the one metal that we set against photoemission (Yang et al., arXiv:2405.12575)."}, "notes": ["These values belong to the calculated collinear order, which may well not be the real one, and another order would have others.", "A mean splitting is over a k-mesh with points where symmetry allows no splitting, which in our tests made it typically 5% too low, and can hide most of a small one.", "The remaining notes are on the crystal's structure and ground state.", "In our tests on five chlorides and bromides, the gap in r²SCAN with a U was up to 1.5 eV too narrow.", "r²SCAN+U+rVV10 can choose the wrong magnetic order, or give one to a crystal that really has none.", "With a U, an order of the d orbitals can distort a crystal far more than it really does."], "caution": "Some of these results are doubtful; see the notes after them.", "values": {"is_altermagnet": true, "largest_spin_moment_within_a_sphere_μB": 3.55, "wave_type": "d", "mean_splitting_in_the_top_1_eV_of_filled_states_eV": 0.062, "mean_splitting_in_the_bottom_1_eV_of_empty_states_eV": 0.096, "largest_splitting_in_those_filled_states_eV": 0.186, "is_clearly_below_other_sorts_of_order": false, "best_other_order_less_best_altermagnet_meV_per_magnetic_atom": -0.2}, "structure": {"cell": {"a": 7.595, "b": 12.89, "c": 6.448, "beta": 92.05}, "sites": [["Cs", "4e", 0, 0.3364, 0.25], ["Cr", "4a", 0, 0, 0], ["Br", "4e", 0, 0.8428, 0.25], ["Br", "8f", 0.2474, 0.0852, 0.2187]], "relaxed_in": "r²SCAN+U+rVV10 (U = 1 eV on Cr)", "starting_structure": "a measured one from the Crystallography Open Database"}, "ground_state": {"method": "r²SCAN+U+rVV10", "program": "dft", "energy_above_hull_meV_per_atom": 0, "magnetic_order": "antiferromagnetic"}, "notes_on_the_results": {"notes": ["In the calculated order, spins are opposed in all of the Cr–Cr pairs at 3.22 Å. The real crystal's pattern can be another.", "It is an altermagnet, of d-wave type. No translation or inversion takes one spin's atoms to the other's, but a twofold rotation does. So the two spins' bands are split, with a sign that changes across two surfaces through Γ. Of the orders that were searched, the best that isn't an altermagnet lies within 0.5 meV per Cr of it, which is too close to rank. That compares the best order of each sort on the structure and k-points of the search's rougher runs, and so leaves out what each gains by relaxing. The two oppose about the same shares of the near pairs of spins, so a list of orders by those shares may show them as one. An order that alternates from cell to cell is no altermagnet. For each of the 5 distinct ways to double the cell, the one that is most like this order was also run, with no atom moved from this order's own relaxed structure. The lowest of those, which alternates across the (010) planes, lies within 0.5 meV per Cr of it, which is too close to rank. The energy that is given for the best other order counts the lowest of the doubled cells too.", "The splittings leave out spin–orbit coupling, and are between each band and the same band of the other spin at its k-point. The largest splitting found in the top 1 eV of the filled states is 0.19 eV, between −0.24 and −0.05 eV from the valence top, at the zone-boundary point k = (0.5, 0.5, −0.5). Bands are paired in order of energy, which understates a splitting where they cross. Here k is in the reciprocal axes of the conventional cell.", "Its class and wave type belong to the distorted crystal, and can be others in space group P6_3mc, with which the relaxation began.", "The remaining notes are on the crystal's structure and ground state.", "The crystal's relaxation began in space group P6_3mc with 10 atoms in the primitive cell, and didn't keep that symmetry."]}, "run_times": {"this_property": ["r²SCAN+U+rVV10 single point, 6 runs (spin-polarised): from 16 s (10 atoms, 64 k-points) to 30 s (20 atoms, 32 k-points) on 16 vCPUs (AMD EPYC), summing to 2.1 min."]}}